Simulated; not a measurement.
{"formula": "C19H12F4I2O2S", "space_group": "P-1", "property": "relaxed structure and formation energy", "method": {"name": "r²SCAN+rVV10", "program": "dft", "known_error": "On molecular and organic crystals with hydrogen in our tests, none with a Hubbard U, it put 14 formation energies 0.1 eV per atom below their measured enthalpies, and made volumes 5% too small, on average. Its competing phases and elements may have used any of our builds. Put on one zero, their energies agreed within 0.13 meV per atom in nine of ten, but about one magnetic run in fifty ended in another state."}, "notes": ["The values with spin–orbit coupling rest on a further run, with no atom moved. All the others leave it out.", "The hull is built from a list of measured and predicted phases of these elements, in the same method. Most of those were relaxed by a learned potential and then loosely by DFT, which in a few left the potential's cell as it was.", "The formation energy leaves out zero-point energy, which matters with so much hydrogen.", "The cohesive energy is relative to free atoms, and not to free molecules.", "An organic compound can lie far above the hull and still keep, since its bonds change only over high barriers.", "The groups are judged by their atoms' distances, and leave out bonds to metals.", "A label such as C1 counts that element's sites, in the structure's order.", "The formation energy is relative to graphite, H₂ molecules, O₂ molecules, orthorhombic S₈, solid I₂ and F₂ molecules.", "Our list of phases has no other structure of this formula, so none was compared.", "In a crystal of molecules, the gap in r²SCAN+rVV10 was typically 35 to 45% narrower than by G₀W₀ in our tests."], "values": {"formation_energy_eV_per_atom": -0.217, "energy_above_hull_meV_per_atom": 326, "cohesive_energy_eV_per_atom": 4.96, "band_gap_eV": 3.08, "gap_is_direct": false, "least_direct_gap_eV": 3.14, "density_g_per_cm3": 2.18, "volume_Å3_per_atom": 12.07, "magnetic_order": "none", "formation_energy_with_spin_orbit_eV_per_atom": -0.216, "band_gap_with_spin_orbit_eV": 3.09, "least_direct_gap_with_spin_orbit_eV": 3.15, "covalent_groups_of_non_metals_per_formula_unit": {"C6F4I2": 1, "C13H12O2S": 1}, "dimensions_of_bonding": 0, "is_polar": false, "nearest_neighbours_Å": {"C–H": 1.08, "C–F": 1.33, "C–O": 1.35, "C–C": 1.38, "O–S": 1.51, "C–I": 2.08}, "neighbours": {"C1, C3, C15 and C18": "1 F at 1.33 to 1.34 Å and 2 C at 1.38 to 1.39 Å", "C2 and C16": "2 C at 1.39 Å (117 to 118° apart) and 1 I at 2.08 to 2.09 Å", "C4, C5, C6, C7, C8, C9, C12, C14 and C17": "1 H at 1.08 to 1.09 Å and 2 C at 1.39 Å (C–C–C 119 to 121°)", "C10 and C19": "2 C at 1.39 to 1.40 Å (121° apart) and 1 S at 1.79 Å", "C11": "1 O at 1.35 Å and 2 C at 1.39 and 1.40 Å", "C13": "3 H at 1.09 Å and 1 O at 1.43 Å", "H1, H2, H3, H4, H5, H6, H7, H8, H9, H10, H11 and H12": "1 C at 1.08 to 1.09 Å", "O1": "1 S at 1.51 Å", "O2": "2 C at 1.35 and 1.43 Å (118° apart)", "S": "1 O at 1.51 Å and 2 C at 1.79 Å", "I1 and I2": "1 C at 2.08 to 2.09 Å", "F1, F2, F3 and F4": "1 C at 1.33 to 1.34 Å"}, "lowest_mixture_of_other_formulas": [{"formula": "C", "share_of_atoms": 0.45}, {"formula": "(H3O)(HF)F", "space_group": "P2_1/c", "share_of_atoms": 0.35, "formation_energy_eV_per_atom": -1.46, "structure_is_from": "the Materials Project"}, {"formula": "CH4", "space_group": "I-43m", "share_of_atoms": 0.125, "formation_energy_eV_per_atom": -0.258, "structure_is_from": "the Materials Project"}, {"formula": "I2", "share_of_atoms": 0.05}, {"formula": "S", "share_of_atoms": 0.025}], "energy_above_that_mixture_meV_per_atom": 326}, "structure": {"cell": {"a": 7.909, "b": 8.189, "c": 15.263, "alpha": 99.09, "beta": 98, "gamma": 91.74}, "sites": [["C", "2i", 0.0079, 0.4927, 0.0899], ["C", "2i", 0.0755, 0.6375, 0.972], ["C", "2i", 0.0821, 0.6282, 0.0625], ["C", "2i", 0.1315, 0.4171, 0.6307], ["C", "2i", 0.1691, 0.0582, 0.2694], ["C", "2i", 0.169, 0.3265, 0.5514], ["C", "2i", 0.1635, 0.5881, 0.6477], ["C", "2i", 0.2233, 0.9822, 0.3428], ["C", "2i", 0.237, 0.4034, 0.4881], ["C", "2i", 0.2343, 0.665, 0.5856], ["C", "2i", 0.2699, 0.5744, 0.505], ["C", "2i", 0.2834, 0.1567, 0.2361], ["C", "2i", 0.3644, 0.5778, 0.3639], ["C", "2i", 0.393, 0.0039, 0.3832], ["C", "2i", 0.402, 0.3691, 0.0152], ["C", "2i", 0.4343, 0.3727, 0.9285], ["C", "2i", 0.4522, 0.1811, 0.2766], ["C", "2i", 0.466, 0.494, 0.0852], ["C", "2i", 0.5051, 0.1048, 0.3503], ["H", "2i", 0.0372, 0.0409, 0.2382], ["H", "2i", 0.0773, 0.3556, 0.679], ["H", "2i", 0.1437, 0.1932, 0.5375], ["H", "2i", 0.1339, 0.9053, 0.3684], ["H", "2i", 0.1324, 0.6634, 0.7078], ["H", "2i", 0.2403, 0.2143, 0.1784], ["H", "2i", 0.2626, 0.3304, 0.4262], ["H", "2i", 0.2464, 0.5146, 0.3265], ["H", "2i", 0.4085, 0.6718, 0.3282], ["H", "2i", 0.4372, 0.9404, 0.4384], ["H", "2i", 0.4627, 0.4886, 0.3725], ["H", "2i", 0.4576, 0.7429, 0.7489], ["O", "2i", 0.1824, 0.9508, 0.6817], ["O", "2i", 0.335, 0.6637, 0.449], ["S", "2i", 0.2729, 0.8848, 0.6039], ["I", "2i", 0.1852, 0.8407, 0.9301], ["I", "2i", 0.3352, 0.1865, 0.8225], ["F", "2i", 0.0193, 0.4898, 0.1778], ["F", "2i", 0.162, 0.7482, 0.125], ["F", "2i", 0.3081, 0.2432, 0.033], ["F", "2i", 0.4287, 0.4832, 0.1671]], "relaxed_in": "r²SCAN+rVV10", "before_relaxation": {"source": "a measured one from the Crystallography Open Database", "space_group": "P-1", "cell": {"a": 8.147, "b": 8.474, "c": 15.551, "alpha": 99.47, "beta": 98.14, "gamma": 94.51}, "sites": [["C", "2i", 0.0044, 0.4926, 0.0862], ["C", "2i", 0.0757, 0.6352, 0.9743], ["C", "2i", 0.0779, 0.6248, 0.0618], ["C", "2i", 0.1376, 0.4167, 0.6278], ["C", "2i", 0.1642, 0.0648, 0.2748], ["C", "2i", 0.1675, 0.334, 0.5489], ["C", "2i", 0.1753, 0.5821, 0.6476], ["C", "2i", 0.2174, 0.9997, 0.3467], ["C", "2i", 0.2335, 0.4109, 0.4886], ["C", "2i", 0.2432, 0.6608, 0.5885], ["C", "2i", 0.2732, 0.5773, 0.508], ["C", "2i", 0.2744, 0.1519, 0.2374], ["C", "2i", 0.3623, 0.5897, 0.3686], ["C", "2i", 0.385, 0.0218, 0.3832], ["C", "2i", 0.4067, 0.3702, 0.0147], ["C", "2i", 0.4351, 0.3734, 0.9299], ["C", "2i", 0.4409, 0.1742, 0.2733], ["C", "2i", 0.4707, 0.494, 0.0829], ["C", "2i", 0.4952, 0.109, 0.3462], ["H", "2i", 0.0518, 0.0499, 0.2507], ["H", "2i", 0.0925, 0.3621, 0.6677], ["H", "2i", 0.1424, 0.2228, 0.536], ["H", "2i", 0.1416, 0.9404, 0.3715], ["H", "2i", 0.1548, 0.6395, 0.7007], ["H", "2i", 0.2371, 0.1958, 0.1881], ["H", "2i", 0.2516, 0.3527, 0.4352], ["H", "2i", 0.2565, 0.5425, 0.3353], ["H", "2i", 0.4108, 0.6673, 0.3384], ["H", "2i", 0.4219, 0.9777, 0.4325], ["H", "2i", 0.4352, 0.5071, 0.3744], ["H", "2i", 0.4836, 0.7667, 0.7518], ["O", "2i", 0.2053, 0.9306, 0.688], ["O", "2i", 0.3391, 0.6676, 0.4547], ["S", "2i", 0.2882, 0.8756, 0.611], ["I", "2i", 0.1862, 0.836, 0.9356], ["I", "2i", 0.3409, 0.1848, 0.8265], ["F", "2i", 0.0124, 0.4892, 0.1732], ["F", "2i", 0.1552, 0.7453, 0.1243], ["F", "2i", 0.3161, 0.244, 0.0325], ["F", "2i", 0.4373, 0.4828, 0.1643]]}}, "measured": ["Measured at 296 K: a = 8.147 Å, b = 8.474 Å, c = 15.551 Å, α = 99.47°, β = 98.14° and γ = 94.51° (Eccles et al., Crystal Growth & Design, 2012; COD 4506197). The relaxed volume is 7.4% smaller. In the measured cell, the relaxed fractional coordinates put every atom but H within 0.29 Å of its measured place, and every H within 0.37 Å. A measured place of H is often rough, above all where it was found with X-rays, which hardly see H and put it too near the atom that it is bonded to."], "notes_on_the_results": {"notes": ["DFT reaches this structure both by itself and after a learned potential has taken the relaxation's first steps. No distortion of lower symmetry was looked for, except any that an order of spins or orbitals brings, so the crystal may be unstable against one.", "Its volume ends 7% smaller than in the measured structure from which it began. The calculation leaves out thermal and zero-point expansion.", "The strongest bonds, judged by their lengths, form separate C₁₃H₁₂O₂S and C₆I₂F₄ groups, and the shortest contact between those is H–H at 2.08 Å. That joins two of one kind of part, and not parts of different kinds. Between atoms other than H it is O–I at 2.76 Å.", "No moments survive from a start with parallel spins.", "The band gap is indirect, from the zone-boundary point k = (0.5, 0, −0.5) to Γ. The least direct gap lies at Γ. Here k is in the reciprocal axes of the conventional cell."]}, "run_times": {"relaxation_and_ground_state": ["The learned potential PET-MAD, first guess at the structure, which DFT may not use (80 atoms): 67 s on 4 vCPUs (AMD EPYC).", "r²SCAN+rVV10 single point, 3 runs (80 atoms): from 15 s (9 k-points) to 45 s (12 k-points, spin-polarised) on 16 vCPUs (Intel Xeon), summing to 1.7 min.", "r²SCAN+rVV10 relaxation, 4 runs (80 atoms): from 18 s (12 k-points, 2 steps) to 70 s (50 k-points, 2 steps) on 16 vCPUs (Intel Xeon), summing to 3.1 min.", "r²SCAN+rVV10 single point with band energies, 2 runs (80 atoms, 12 k-points): 42 s (bands at 30 k-points) and 51 s (bands at 62 k-points) on 16 vCPUs (Intel Xeon).", "r²SCAN+rVV10+SOC single point with band energies (80 atoms, 9 k-points, bands at 12 k-points): 93 s on 16 vCPUs (Intel Xeon).", "Together these used 2.2 vCPU-hours."]}}